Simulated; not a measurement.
{"formula": "La3Co7Pd2", "space_group": "R-3m", "property": "orbital make-up of the electronic states", "method": {"name": "r²SCAN, with Löwdin's projections of the states", "program": "our DFT code", "known_error": "In our tests on 61 crystals, our DFT code and VASP agreed within 0.05 eV on a centre and 1 point on a share nine times in ten, but another choice of orbitals often changes a share by 10 to 60% of itself, and typically moves a centre by 0.1 eV, or by 0.3 for an early metal's d and 0.7 for a metal's p."}, "notes": ["Our DFT code projects the states on free atoms' orbitals, made orthogonal by Löwdin's method, and our own script averages over energy, so counts and shares are approximate.", "A shell's centre is the mean energy of the middle 80% of its filled states, over all its element's atoms, and its marks are the means around their 10% and 90% points. Its count includes its share of the bonds, so a formally empty shell has one too.", "Energies are from the Fermi level, and states are counted down to −12 eV, or −17 for La 5d. A shell may have gaps between its marks, so its centre is a mean and needn't be a level. Weight in a distant band can pull a mark far out, and the centre too.", "Densities of states are of both spins, and are converged to about 5%, except beside narrow peaks and in dips. Those at the Fermi level are averaged over about 0.1 eV, so beside a steep edge they take in its tail.", "The rest of the states lies in shells that aren't named, such as most elements' outer s, or in no orbital, as between the atoms. Most metals' empty p shells aren't projected on, so their neighbours' counts and shares take in part of that weight.", "The d shell of La is wide enough to take in part of the neighbours' states, so its weight in the filled states and at the Fermi level can be too high.", "The f shell of La is empty in the free atom, so its count is mixed in from other states, and its weight in the filled states and at the Fermi level depends much on the projection.", "The remaining notes are on the crystal's structure and ground state.", "r²SCAN puts the magnetic metals Cr, Fe and Co too low in energy beside many of their compounds, so one that has been made can seem unstable, most of all where that element is among its competing phases.", "r²SCAN can give a metal moments that are too large, or that the real one lacks, and can choose the wrong order."], "caution": "The crystal's structure or ground state is in some doubt; see the notes after the results.", "structure": {"cell": {"a": 5.062, "c": 27.008}, "sites": [["La", "3a", 0, 0, 0], ["La", "6c", 0, 0, 0.1385], ["Co", "3b", 0, 0, 0.5], ["Co", "18h", 0.1684, 0.8316, 0.2512], ["Pd", "6c", 0, 0, 0.3323]], "relaxed_in": "r²SCAN", "starting_structure": "a guess, made by putting other elements into a known structure and scaling its cell"}, "values": {"filled_shells": {"La 5d": {"electrons_per_atom": 2.6, "centre_eV": -2.51, "lower_mark_eV": -4.9, "upper_mark_eV": -0.6}, "La 4f": {"electrons_per_atom": 0.2, "centre_eV": -1.78, "lower_mark_eV": -3.9, "upper_mark_eV": -0.5}, "Co 3d": {"electrons_per_atom": 7.7, "centre_eV": -2.22, "lower_mark_eV": -3.8, "upper_mark_eV": -0.8}, "Pd 4d": {"electrons_per_atom": 9.3, "centre_eV": -3.33, "lower_mark_eV": -4.7, "upper_mark_eV": -1.4}}, "states_at_the_fermi_level_per_eV_per_atom": 0.32, "mean_states_per_eV_per_atom_in_ranges_from_the_fermi_level": {"−1.5 to 0 eV": 1.25, "−0.3 to 0 eV": 0.31, "0 to 0.3 eV": 0.6, "0 to 1.5 eV": 0.85}, "shares_at_the_fermi_level_percent": {"Co 3d": 54, "La 5d": 19, "Pd 4d": 3, "La 4f": 3, "the rest": 20}, "states_at_the_fermi_level_per_eV_per_atom_of_its_element": {"La 5d": 0.24, "La 4f": 0.04, "Co 3d": 0.29, "Pd 4d": 0.064}}, "ground_state": {"method": "r²SCAN", "program": "our DFT code", "energy_above_hull_meV_per_atom": 196, "magnetic_order": "ferrimagnetic", "kind_of_order_is_decided_in_this_method": false}, "notes_on_the_results": {"notes": ["Within 1.5 eV of the Fermi level the density of states, per eV and atom and averaged over about 0.1 eV, is highest (1.85) at −1.05 eV. Within 1.5 eV of the Fermi level it is lowest (0.28) at −0.10 eV.", "The remaining notes are on the crystal's structure and ground state.", "The magnetic order is undecided, since most of the net moment is that of Co spins, alone or in chains or layers, on which the other spins' couplings largely cancel, and no order was obtained that differs only in that these alternate.", "In its magnetic order, a distortion shifts atoms by up to 0.01 Å, which is averaged out in the structure that is given."]}, "run_times": {"this_property": ["Our DFT code, r²SCAN single point with density of states (12 atoms, 8×8×8 k-mesh, 15×15×15 k-mesh for the density of states, spin-polarised): 3.5 min on 16 vCPUs (AMD EPYC)."]}}